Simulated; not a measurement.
{"conductor": "RhAl (CsCl type)", "boundary": "Σ51 (117)[1-10] symmetric tilt boundary", "disorientation_deg": 22.8, "series": ["The resistance of grain boundaries in RhAl (CsCl type): symmetric tilt about [1-10]", "The resistance of the Σ51 (117)[1-10] symmetric tilt boundary in cubic conductors"], "method": "Landauer transmission at zero bias between two semi-infinite perfect crystals, from plane-wave PAW DFT in our DFT code, in r²SCAN, PBEsol and LAK (the meta-GGA of Lebeda, Aschebrock and Kümmel), all on one structure. The junction's potential comes from a slab of 232 atoms, with about 15 Å or more of each crystal, k-points that span 57 Å or more, Fermi–Dirac occupations at 300 K and no search for lower electronic states. Each crystal's potential comes from a bulk run of its own. The plane waves fade out smoothly around 450 eV in r²SCAN, 360 eV in PBEsol and 570 eV in LAK. The conductance per area, G, is averaged over the electrons' energies at 300 K, with the atoms at rest, and is summed over 403 inequivalent k-points in r²SCAN, which the program refined. With G₁ and G₂ the perfect crystals' ballistic conductances, the specific resistance is 1/G − (1/G₁ + 1/G₂)/2, a formula that takes the arriving electrons' directions to be randomised. 1 fΩ m² is 10⁻¹⁵ Ω m². In r²SCAN, PBEsol and LAK we left out the program's second self-consistent run, at 300 K and on refined k-points.", "structure_found_by": "The clean boundary is flat, ordered and at 0 K. 618 trials on interatomic potentials, ranked by the learned potential PET-MAD, proposed its forms, at the crystal's own composition. r²SCAN relaxed the best in a periodic bicrystal, whose boundaries are about 13 Å apart, and this is the lowest that ended soundly, or the simplest that ties with it. It was then set between two perfect crystals at r²SCAN's lattice, which were held at the offset of that bicrystal's grains, and r²SCAN relaxed the 19 Å between them again, in a slab with about 7 Å or more of each.", "tests": "On 15 ordered grain boundaries in 11 conductors, 25 Å of each crystal in the slab changed the resistance by at most 0.5%. Relaxing a region about 10 Å thicker around each of those boundaries changed its resistance by at most 2%. As a second code, SIESTA with TBtrans repeated 200 of our smaller ordered boundaries in PBEsol, on the same structures and by the same formula. Of those, 95 had a guest, and 183 were drawn at random. It gave no result on 2 more. Our DFT code's whole resistance differed from SIESTA's by a median 1.3%, and by at most 20%.", "lab_check": "We found no usable measurement of the resistance of a boundary or fault in such a compound. On elemental metals' clean boundaries this method missed its lab check, as in earlier studies, since real polycrystals resisted up to several times as much.", "doubts": ["Some of these results are doubtful; see the notes after them."], "results": {"r²SCAN": {"specific_resistance_fOhm_m2": 2.17, "conductance_per_fOhm_m2": 0.2307, "perfect_crystal's_ballistic_conductance_per_fOhm_m2": 0.462, "percent_of_channels_reflected": 50.0, "program's_estimate_of_the_k_sum's_error_in_the_conductance_percent": 0.7}, "PBEsol": {"specific_resistance_fOhm_m2": 2.05, "conductance_per_fOhm_m2": 0.2399, "perfect_crystal's_ballistic_conductance_per_fOhm_m2": 0.472, "percent_of_channels_reflected": 49.1, "program's_estimate_of_the_k_sum's_error_in_the_conductance_percent": 0.6}, "LAK": {"specific_resistance_fOhm_m2": 2.39, "conductance_per_fOhm_m2": 0.2161, "perfect_crystal's_ballistic_conductance_per_fOhm_m2": 0.446, "percent_of_channels_reflected": 51.6, "program's_estimate_of_the_k_sum's_error_in_the_conductance_percent": 0.7}}, "range_across_methods_as_percent_of_their_mean": 15.4, "resistivity_that_one_such_boundary_across_a_line_every_10_nm_would_add_uOhm_cm": {"r²SCAN": 21.7, "PBEsol": 20.5, "LAK": 23.9}, "copper_calculated_likewise": {"boundary": "Σ5 (210)[001] symmetric tilt boundary", "specific_resistance_fOhm_m2": {"r²SCAN": 0.142, "PBEsol": 0.14, "LAK": 0.146}, "this_boundary's_over_that": {"r²SCAN": 15, "PBEsol": 15, "LAK": 16}}, "the_boundary": {"about": "In r²SCAN, for the clean boundary in the periodic bicrystal. A bond joins unlike atoms within 3.22 Å. An atom is disturbed if its neighbours lie, as a root mean square, over a tenth of the shortest bond from their places in either grain.", "lattice_constants_A": [2.979, 2.979, 2.979], "energy_J_m2": 1.336, "excess_volume_A3_per_A2": 0.36, "repeat's_area_A2": 63.4, "the_boundary's_plane_is": "no mirror or glide plane", "disturbed_atoms_per_nm2": 34.7, "net_bonds_missing_per_nm2": 6.3, "shortest_distances_A": {"bicrystal": {"Al–Al": 2.6, "Al–Rh": 2.42, "Rh–Rh": 2.69}, "bulk": {"Al–Al": 2.98, "Al–Rh": 2.58, "Rh–Rh": 2.98}}}, "its_electrons": {"method": "r²SCAN", "percent_reflected_at_0.15_eV_below_the_Fermi_level_at_it_and_0.15_eV_above": [48, 50, 53], "least_and_most_Bader_charge_e": {"between_the_crystals": {"Rh": [-2.82, -1.65], "Al": [1.78, 2.15]}, "in_the_lower_crystal": {"Rh": -2.14, "Al": 2.15}}}, "structure": {"repeat_in_the_plane_A": [[4.2123, 0.0, 0.0], [2.1061, 15.0409, 0.0]], "lower_crystal": {"fills_the_heights_below_A": 3.537, "vectors_A": [[4.2123, 0.0, 0.0], [2.1061, 15.0409, 0.0], [2.1061, 2.0644, 0.4171]], "atoms_A": [["Rh", 5.265, 10.016, 4.475], ["Al", 5.265, 11.785, 6.352]]}, "atoms_between_A": [["Rh", 1.053, 5.891, 3.639], ["Al", 3.159, 14.432, 3.857], ["Rh", 3.159, 7.962, 4.051], ["Al", 3.159, 1.451, 4.27], ["Rh", 5.265, 10.018, 4.488], ["Al", 1.053, 3.519, 4.681], ["Rh", 3.159, 12.074, 4.899], ["Al", 3.159, 5.593, 5.09], ["Rh", 5.265, 14.133, 5.306], ["Al", 5.265, 7.665, 5.526], ["Rh", 1.053, 1.147, 5.727], ["Al", 3.159, 9.727, 5.963], ["Rh", 3.159, 3.21, 6.129], ["Al", 5.265, 11.782, 6.386], ["Rh", 1.053, 5.3, 6.514], ["Al", 3.159, 13.82, 6.808], ["Rh", 3.159, 7.37, 6.95], ["Al", 3.159, 0.825, 7.205], ["Rh", 5.265, 9.419, 7.426], ["Al", 1.053, 2.907, 7.596], ["Rh", 3.159, 11.49, 7.819], ["Al", 3.159, 5.008, 7.977], ["Rh", 5.265, 13.538, 8.264], ["Al", 1.053, 7.06, 8.467], ["Rh", 1.053, 0.509, 8.675], ["Al", 3.159, 9.109, 8.898], ["Rh", 3.159, 2.573, 9.023], ["Al", 5.265, 11.222, 9.323], ["Rh", 1.053, 4.708, 9.34], ["Rh", 3.159, 6.774, 9.905], ["Al", 3.159, 13.251, 9.902], ["Al", 3.159, 0.183, 10.232], ["Rh", 5.265, 8.749, 10.383], ["Al", 1.053, 2.198, 10.48], ["Rh", 3.159, 10.859, 10.652], ["Al", 3.159, 4.44, 10.733], ["Rh", 5.265, 12.974, 11.342], ["Al", 1.053, 6.515, 11.718], ["Rh", 3.159, 14.958, 11.88], ["Rh", 3.159, 2.012, 11.943], ["Al", 3.159, 8.416, 11.948], ["Rh", 1.053, 4.075, 12.001], ["Al", 5.265, 10.61, 12.042], ["Al", 3.159, 4.159, 13.309], ["Rh", 3.159, 10.568, 13.382], ["Al", 1.053, 2.012, 13.419], ["Al", 5.265, 14.912, 13.454], ["Rh", 5.265, 8.485, 13.465], ["Al", 3.159, 13.009, 13.763], ["Rh", 3.159, 6.504, 13.967], ["Rh", 1.053, 4.401, 14.669], ["Al", 5.265, 10.945, 14.676], ["Rh", 3.159, 2.263, 14.895], ["Al", 3.159, 8.782, 15.038], ["Rh", 1.053, 0.197, 15.128], ["Al", 1.053, 6.788, 15.392], ["Rh", 5.265, 13.277, 15.574], ["Al", 3.159, 4.743, 15.972], ["Rh", 3.159, 11.22, 16.117], ["Al", 1.053, 2.584, 16.325], ["Rh", 5.265, 9.131, 16.5], ["Al", 3.159, 0.515, 16.666], ["Rh", 3.159, 7.087, 16.97], ["Al", 3.159, 13.557, 17.052], ["Rh", 1.053, 5.023, 17.437], ["Al", 5.265, 11.533, 17.516], ["Rh", 3.159, 2.917, 17.787], ["Al", 3.159, 9.459, 17.949], ["Rh", 1.053, 0.854, 18.166], ["Al", 1.053, 7.383, 18.39], ["Rh", 5.265, 13.86, 18.601], ["Al", 3.159, 5.309, 18.836], ["Rh", 3.159, 11.81, 19.012], ["Al", 1.053, 3.232, 19.229], ["Rh", 5.265, 9.747, 19.425], ["Al", 3.159, 1.164, 19.632], ["Rh", 3.159, 7.687, 19.869], ["Al", 3.159, 14.154, 20.047], ["Rh", 1.053, 5.614, 20.3], ["Al", 5.265, 12.099, 20.468], ["Rh", 3.159, 3.536, 20.693], ["Al", 3.159, 10.042, 20.886], ["Rh", 1.053, 1.473, 21.1], ["Al", 5.265, 7.981, 21.312], ["Rh", 5.265, 14.457, 21.524], ["Al", 3.159, 5.91, 21.736], ["Rh", 3.159, 12.396, 21.934], ["Al", 1.053, 3.837, 22.149]], "upper_crystal": {"fills_the_heights_above_A": 22.253, "vectors_A": [[-4.2123, 0.0, 0.0], [-2.1061, -15.0409, 0.0], [-2.1061, -2.0644, 0.4171]], "atoms_A": [["Rh", 1.053, 5.025, 17.353], ["Al", 1.053, 3.256, 19.23]]}}, "notes_on_the_results": {"doubts": ["In the transmission's longer slab r²SCAN leaves a force of 0.14 eV/Å on a relaxed atom."]}, "run_times": ["r²SCAN relaxation between two leads, in our DFT code (156 atoms): 198 s on 32 vCPUs (AMD EPYC).", "r²SCAN transmission in our DFT code (232 atoms): 2,602 s on 32 vCPUs (AMD EPYC).", "PBEsol transmission in our DFT code (232 atoms): 2,183 s on 32 vCPUs (AMD EPYC).", "LAK transmission in our DFT code (232 atoms): 4,072 s on 32 vCPUs (AMD EPYC)."]}